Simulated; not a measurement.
{"formula": "InCr2VO6", "space_group": "R3", "property": "a calculation that gave no result", "of": {"calculation": "magnetocrystalline anisotropy", "settings": {"functional": "r2SCAN", "self-consistent": false}}, "method": {"name": "magnetocrystalline anisotropy, for the crystal as relaxed in r²SCAN+U (U = 1 eV on Cr and 1 eV on V)", "program": "dft"}, "notes": ["The remaining notes are on the crystal's structure and ground state.", "In our tests on oxides, the gap in r²SCAN with a U missed measured ones by 0.5 eV on average, and was about as often too wide as too narrow.", "r²SCAN+U can choose the wrong magnetic order, or give one to a crystal that really has none."], "structure": {"cell": {"a": 5.143, "c": 13.78}, "sites": [["In", "3a", 0, 0, 0], ["Cr", "3a", 0, 0, 0.2084], ["Cr", "3a", 0, 0, 0.7143], ["V", "3a", 0, 0, 0.5104], ["O", "9b", 0.0306, 0.3488, 0.7843], ["O", "9b", 0.0584, 0.6983, 0.2796]], "relaxed_in": "r²SCAN+U (U = 1 eV on Cr and 1 eV on V)", "starting_structure": "a calculated one from the Alexandria database"}, "ground_state": {"method": "r²SCAN+U", "program": "dft", "energy_above_hull_meV_per_atom": 40, "magnetic_order": "antiferromagnetic"}, "notes_on_the_results": {"notes": ["The anisotropy is not settled, since the spins' response to spin–orbit coupling comes out unstable. An unstable response may be the method's fault, or the calculated collinear order may be no minimum."]}, "run_times": {"this_calculation": ["r²SCAN single point with force-theorem magnetic anisotropy, stopped by an error, 3 runs (20 atoms, 49 k-points, spin-polarised): 20 to 41 s each on 16 vCPUs (AMD EPYC), summing to 90 s."]}}